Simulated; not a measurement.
{"material": "amorphous Si₀.₉Mg₀.₁O₁.₉ on GaN", "family": "amorphous insulators on GaN and silicon carbide", "design": {"channel": "GaN", "host": "Si", "guest": "Mg", "share": 0.1, "nitrogen": 0}, "what": "one periodic stack of amorphous Si₀.₉Mg₀.₁O₁.₉ and GaN(0001), with two interfaces", "formula": "Ga120Mg4H18N120O89Si38", "method": "Quenched from the melt with the learned potential PET-MAD, and partly relaxed in r²SCAN with the channel's inner planes held. The barriers use this stack's line-up, HSE06 edges for the channel, and dielectric-dependent PBE0 edges for the vibrating glass. The channel is two mirrored halves, whose backs are capped with hydrogen and face each other across a gap.", "check_against_measurements": {"summary": "Barriers for holes were compared with 18 photoemission values from three groups, mostly of simple oxides on GaN. A change of insulator within one group's values was 0.63 eV off, against 1.03 eV for predicting no change, but among the metal oxides alone it was hardly better than predicting no change. Barriers for electrons failed the same check (1.6 eV off, no better than no change), and oxynitrides, the interface's own dipole and the other properties are unchecked.", "properties": {"barrier for holes": {"bar": "missed, with an error in a change of 0.63 eV, where 0.5 was allowed and predicting no change gives 1.03", "least_change_taken_as_resolved": "0.65 eV"}}, "failed": {"barrier for electrons": "an error in a change of 1.63 eV, against a bar of 0.50 and 1.60 for predicting no change"}}, "known_limit": "Against 12 measured cases on GaN and SiC, ten of this method's conduction edges were within about 0.8 eV, as often high as low. MgO's was about 3 eV too low, and that of an oxide of Al and Ti 1.5 eV too high. So a change in the barrier for electrons between insulators was no better than predicting none.", "caveats": ["By our own rule, a cell is partly crystallised if its cations' strongest Bragg peak is over half a perfect crystal's. Glassy ones have 0.15 to 0.4 of it, and some lie between.", "The hybrid's gaps of these glasses can miss those of real films by about 2 eV either way. Silica's is 9.9 eV against a measured 8.9 (Afanas'ev and Stesmans, 2000), and MgO's barriers on GaN are 2.3 eV for holes and 0.1 for electrons, against a measured 1.2 and 2.8 (Supardan and colleagues, 2019)."], "against_photoemission": "This very pair wasn't compared. In the check's SiO₂ on GaN, the barrier for holes is within 0.1 eV of the median of 2 series of measurements (whose values span 1.2 eV). This design may miss by another amount.", "quench_ps": 13.8, "partly_crystallised": false, "strongest_bragg_peak_of_the_cations": 0.171, "barriers_ev": {"electrons": 3.774, "holes": 1.94}, "r2scan_gap_at_one_k_point_ev": 2.219, "largest_force_left_ev_angstrom": 0.051, "structure_from_learned_potential": {"lattice_angstrom": [[9.567, 5.524, 0.0], [-9.567, 5.524, 0.0], [0.0, 0.0, 47.419]], "sites_fractional": [["Ga", 0.0063, 0.5122, 0.5951], ["Ga", 0.1702, 0.8376, 0.5926], ["Ga", 0.9973, 0.004, 0.5913], ["Ga", 0.161, 0.3343, 0.5879], ["Ga", 0.3326, 0.6725, 0.5916], ["Ga", 0.3306, 0.1653, 0.5892], ["Ga", 0.4945, 0.4977, 0.5899], ["Ga", 0.6636, 0.8382, 0.5919], ["Ga", 0.5015, 0.004, 0.5921], ["Ga", 0.6723, 0.3388, 0.5919], ["Ga", 0.8431, 0.676, 0.5951], ["Ga", 0.829, 0.1689, 0.5872], ["N", 0.1668, 0.6703, 0.577], ["N", 0.336, 0.0028, 0.5778], ["N", 0.1638, 0.1686, 0.5763], ["N", 0.3317, 0.5021, 0.5781], ["N", 0.4985, 0.8366, 0.5777], ["N", 0.5023, 0.3361, 0.5788], ["N", 0.6669, 0.6676, 0.581], ["N", 0.8294, 0.0008, 0.5768], ["N", 0.6654, 0.1714, 0.5763], ["N", 0.8378, 0.5085, 0.5799], ["N", 0.0039, 0.841, 0.5787], ["N", 0.9972, 0.3405, 0.5781], ["Ga", 0.1661, 0.6669, 0.5371], ["Ga", 0.3334, 0.999, 0.537], ["Ga", 0.1656, 0.1658, 0.536], ["Ga", 0.3334, 0.5013, 0.5364], ["Ga", 0.4997, 0.834, 0.5371], ["Ga", 0.501, 0.3334, 0.5369], ["Ga", 0.6683, 0.6676, 0.5379], ["Ga", 0.8329, 0.9994, 0.5363], ["Ga", 0.6654, 0.1668, 0.5361], ["Ga", 0.8352, 0.502, 0.5382], ["Ga", 0.0011, 0.8341, 0.5376], ["Ga", 0.9995, 0.3358, 0.5366], ["N", 0.0, 0.5, 0.5234], ["N", 0.1667, 0.8333, 0.5234], ["N", 0.0, 0.0, 0.5234], ["N", 0.1667, 0.3333, 0.5234], ["N", 0.3333, 0.6667, 0.5234], ["N", 0.3333, 0.1667, 0.5234], ["N", 0.5, 0.5, 0.5234], ["N", 0.6667, 0.8333, 0.5234], ["N", 0.5, 0.0, 0.5234], ["N", 0.6667, 0.3333, 0.5234], ["N", 0.8333, 0.6667, 0.5234], ["N", 0.8333, 0.1667, 0.5234], ["Ga", 0.0, 0.5, 0.4822], ["Ga", 0.1667, 0.8333, 0.4822], ["Ga", 0.0, 0.0, 0.4822], ["Ga", 0.1667, 0.3333, 0.4822], ["Ga", 0.3333, 0.6667, 0.4822], ["Ga", 0.3333, 0.1667, 0.4822], ["Ga", 0.5, 0.5, 0.4822], ["Ga", 0.6667, 0.8333, 0.4822], ["Ga", 0.5, 0.0, 0.4822], ["Ga", 0.6667, 0.3333, 0.4822], ["Ga", 0.8333, 0.6667, 0.4822], ["Ga", 0.8333, 0.1667, 0.4822], ["N", 0.1667, 0.6667, 0.4687], ["N", 0.3333, 1.0, 0.4687], ["N", 0.1667, 0.1667, 0.4687], ["N", 0.3333, 0.5, 0.4687], ["N", 0.5, 0.8333, 0.4687], ["N", 0.5, 0.3333, 0.4687], ["N", 0.6667, 0.6667, 0.4687], ["N", 0.8333, 1.0, 0.4687], ["N", 0.6667, 0.1667, 0.4687], ["N", 0.8333, 0.5, 0.4687], ["N", 0.0, 0.8333, 0.4687], ["N", 1.0, 0.3333, 0.4687], ["Ga", 0.1667, 0.6667, 0.4274], ["Ga", 0.3333, 1.0, 0.4274], ["Ga", 0.1667, 0.1667, 0.4274], ["Ga", 0.3333, 0.5, 0.4274], ["Ga", 0.5, 0.8333, 0.4274], ["Ga", 0.5, 0.3333, 0.4274], ["Ga", 0.6667, 0.6667, 0.4274], ["Ga", 0.8333, 1.0, 0.4274], ["Ga", 0.6667, 0.1667, 0.4274], ["Ga", 0.8333, 0.5, 0.4274], ["Ga", 0.0, 0.8333, 0.4274], ["Ga", 1.0, 0.3333, 0.4274], ["N", 0.0, 0.5, 0.4139], ["N", 0.1667, 0.8333, 0.4139], ["N", 0.0, 0.0, 0.4139], ["N", 0.1667, 0.3333, 0.4139], ["N", 0.3333, 0.6667, 0.4139], ["N", 0.3333, 0.1667, 0.4139], ["N", 0.5, 0.5, 0.4139], ["N", 0.6667, 0.8333, 0.4139], ["N", 0.5, 0.0, 0.4139], ["N", 0.6667, 0.3333, 0.4139], ["N", 0.8333, 0.6667, 0.4139], ["N", 0.8333, 0.1667, 0.4139], ["Ga", 0.0, 0.5, 0.3726], ["Ga", 0.1667, 0.8333, 0.3726], ["Ga", 0.0, 0.0, 0.3726], ["Ga", 0.1667, 0.3333, 0.3726], ["Ga", 0.3333, 0.6667, 0.3726], ["Ga", 0.3333, 0.1667, 0.3726], ["Ga", 0.5, 0.5, 0.3726], ["Ga", 0.6667, 0.8333, 0.3726], ["Ga", 0.5, 0.0, 0.3726], ["Ga", 0.6667, 0.3333, 0.3726], ["Ga", 0.8333, 0.6667, 0.3726], ["Ga", 0.8333, 0.1667, 0.3726], ["N", 0.1667, 0.6667, 0.3591], ["N", 0.3333, 1.0, 0.3591], ["N", 0.1667, 0.1667, 0.3591], ["N", 0.3333, 0.5, 0.3591], ["N", 0.5, 0.8333, 0.3591], ["N", 0.5, 0.3333, 0.3591], ["N", 0.6667, 0.6667, 0.3591], ["N", 0.8333, 1.0, 0.3591], ["N", 0.6667, 0.1667, 0.3591], ["N", 0.8333, 0.5, 0.3591], ["N", 0.0, 0.8333, 0.3591], ["N", 1.0, 0.3333, 0.3591], ["H", 0.3333, 1.0, 0.3376], ["H", 0.1667, 0.1667, 0.3376], ["H", 0.3333, 0.5, 0.3376], ["H", 0.5, 0.8333, 0.3376], ["H", 0.6667, 0.6667, 0.3376], ["H", 0.6667, 0.1667, 0.3376], ["H", 0.8333, 0.5, 0.3376], ["H", 0.0, 0.8333, 0.3376], ["H", 1.0, 0.3333, 0.3376], ["Ga", 0.001, 0.501, 0.998], ["Ga", 0.1652, 0.8307, 0.0009], ["Ga", 0.0019, 0.0015, 0.0057], ["Ga", 0.165, 0.3336, 0.9979], ["Ga", 0.3324, 0.66, 0.002], ["Ga", 0.3465, 0.1656, 0.9999], ["Ga", 0.5067, 0.5076, 0.9989], ["Ga", 0.6637, 0.8307, 0.0058], ["Ga", 0.4937, 0.988, 0.9973], ["Ga", 0.6823, 0.3301, 0.9965], ["Ga", 0.8352, 0.6651, 0.0011], ["Ga", 0.8286, 0.1835, 0.9999], ["N", 0.1673, 0.665, 0.0143], ["N", 0.3326, 0.9936, 0.0137], ["N", 0.173, 0.1679, 0.0113], ["N", 0.3334, 0.4913, 0.0133], ["N", 0.4988, 0.8287, 0.0154], ["N", 0.5119, 0.3399, 0.0116], ["N", 0.6729, 0.6712, 0.0157], ["N", 0.8335, 0.0072, 0.01], ["N", 0.6519, 0.1539, 0.0141], ["N", 0.837, 0.4999, 0.0137], ["N", 0.9985, 0.8346, 0.0145], ["N", 0.0047, 0.3359, 0.0138], ["Ga", 0.1661, 0.6657, 0.0548], ["Ga", 0.334, 0.9988, 0.0545], ["Ga", 0.1703, 0.1697, 0.0545], ["Ga", 0.3336, 0.4985, 0.0544], ["Ga", 0.4983, 0.8336, 0.0558], ["Ga", 0.5035, 0.3354, 0.0533], ["Ga", 0.6671, 0.6656, 0.056], ["Ga", 0.8329, 0.0022, 0.0555], ["Ga", 0.6632, 0.1651, 0.0544], ["Ga", 0.8337, 0.4984, 0.0544], ["Ga", 0.9998, 0.8316, 0.0557], ["Ga", 0.0016, 0.3352, 0.0545], ["N", 0.0, 0.5, 0.0683], ["N", 0.1667, 0.8333, 0.0683], ["N", 0.0, 0.0, 0.0683], ["N", 0.1667, 0.3333, 0.0683], ["N", 0.3333, 0.6667, 0.0683], ["N", 0.3333, 0.1667, 0.0683], ["N", 0.5, 0.5, 0.0683], ["N", 0.6667, 0.8333, 0.0683], ["N", 0.5, 0.0, 0.0683], ["N", 0.6667, 0.3333, 0.0683], ["N", 0.8333, 0.6667, 0.0683], ["N", 0.8333, 0.1667, 0.0683], ["Ga", 0.0, 0.5, 0.1095], ["Ga", 0.1667, 0.8333, 0.1095], ["Ga", 0.0, 0.0, 0.1095], ["Ga", 0.1667, 0.3333, 0.1095], ["Ga", 0.3333, 0.6667, 0.1095], ["Ga", 0.3333, 0.1667, 0.1095], ["Ga", 0.5, 0.5, 0.1095], ["Ga", 0.6667, 0.8333, 0.1095], ["Ga", 0.5, 0.0, 0.1095], ["Ga", 0.6667, 0.3333, 0.1095], ["Ga", 0.8333, 0.6667, 0.1095], ["Ga", 0.8333, 0.1667, 0.1095], ["N", 0.1667, 0.6667, 0.123], ["N", 0.3333, 1.0, 0.123], ["N", 0.1667, 0.1667, 0.123], ["N", 0.3333, 0.5, 0.123], ["N", 0.5, 0.8333, 0.123], ["N", 0.5, 0.3333, 0.123], ["N", 0.6667, 0.6667, 0.123], ["N", 0.8333, 1.0, 0.123], ["N", 0.6667, 0.1667, 0.123], ["N", 0.8333, 0.5, 0.123], ["N", 0.0, 0.8333, 0.123], ["N", 1.0, 0.3333, 0.123], ["Ga", 0.1667, 0.6667, 0.1643], ["Ga", 0.3333, 1.0, 0.1643], ["Ga", 0.1667, 0.1667, 0.1643], ["Ga", 0.3333, 0.5, 0.1643], ["Ga", 0.5, 0.8333, 0.1643], ["Ga", 0.5, 0.3333, 0.1643], ["Ga", 0.6667, 0.6667, 0.1643], ["Ga", 0.8333, 1.0, 0.1643], ["Ga", 0.6667, 0.1667, 0.1643], ["Ga", 0.8333, 0.5, 0.1643], ["Ga", 0.0, 0.8333, 0.1643], ["Ga", 1.0, 0.3333, 0.1643], ["N", 0.0, 0.5, 0.1778], ["N", 0.1667, 0.8333, 0.1778], ["N", 0.0, 0.0, 0.1778], ["N", 0.1667, 0.3333, 0.1778], ["N", 0.3333, 0.6667, 0.1778], ["N", 0.3333, 0.1667, 0.1778], ["N", 0.5, 0.5, 0.1778], ["N", 0.6667, 0.8333, 0.1778], ["N", 0.5, 0.0, 0.1778], ["N", 0.6667, 0.3333, 0.1778], ["N", 0.8333, 0.6667, 0.1778], ["N", 0.8333, 0.1667, 0.1778], ["Ga", 0.0, 0.5, 0.2191], ["Ga", 0.1667, 0.8333, 0.2191], ["Ga", 0.0, 0.0, 0.2191], ["Ga", 0.1667, 0.3333, 0.2191], ["Ga", 0.3333, 0.6667, 0.2191], ["Ga", 0.3333, 0.1667, 0.2191], ["Ga", 0.5, 0.5, 0.2191], ["Ga", 0.6667, 0.8333, 0.2191], ["Ga", 0.5, 0.0, 0.2191], ["Ga", 0.6667, 0.3333, 0.2191], ["Ga", 0.8333, 0.6667, 0.2191], ["Ga", 0.8333, 0.1667, 0.2191], ["N", 0.1667, 0.6667, 0.2326], ["N", 0.3333, 1.0, 0.2326], ["N", 0.1667, 0.1667, 0.2326], ["N", 0.3333, 0.5, 0.2326], ["N", 0.5, 0.8333, 0.2326], ["N", 0.5, 0.3333, 0.2326], ["N", 0.6667, 0.6667, 0.2326], ["N", 0.8333, 1.0, 0.2326], ["N", 0.6667, 0.1667, 0.2326], ["N", 0.8333, 0.5, 0.2326], ["N", 0.0, 0.8333, 0.2326], ["N", 1.0, 0.3333, 0.2326], ["H", 0.3333, 1.0, 0.2541], ["H", 0.1667, 0.1667, 0.2541], ["H", 0.3333, 0.5, 0.2541], ["H", 0.5, 0.8333, 0.2541], ["H", 0.6667, 0.6667, 0.2541], ["H", 0.6667, 0.1667, 0.2541], ["H", 0.8333, 0.5, 0.2541], ["H", 0.0, 0.8333, 0.2541], ["H", 1.0, 0.3333, 0.2541], ["O", 0.7586, 0.1501, 0.7783], ["Si", 0.5893, 0.037, 0.6956], ["Si", 0.1963, 0.6903, 0.6423], ["O", 0.3222, 0.6692, 0.6297], ["Si", 0.2972, 0.8269, 0.7041], ["Si", 0.1199, 0.6975, 0.9429], ["O", 0.3994, 0.4298, 0.6334], ["O", 0.6388, 0.0754, 0.7282], ["O", 0.3858, 0.7198, 0.794], ["Mg", 0.9544, 0.3581, 0.9421], ["Si", 0.9567, 0.2362, 0.8396], ["O", 0.3156, 0.0643, 0.7535], ["O", 0.705, 0.6174, 0.9148], ["O", 0.6451, 0.8545, 0.6292], ["O", 0.4771, 0.4433, 0.8278], ["O", 0.9465, 0.6753, 0.799], ["O", 0.1842, 0.439, 0.6862], ["O", 0.6618, 0.5669, 0.6465], ["O", 0.5656, 0.5872, 0.9639], ["Si", 0.4172, 0.7835, 0.9441], ["Si", 0.1965, 0.3053, 0.9321], ["O", 0.6792, 0.9943, 0.8969], ["Si", 0.3651, 0.8524, 0.7946], ["Si", 0.5104, 0.5208, 0.6587], ["O", 0.6121, 0.3908, 0.9484], ["O", 0.3846, 0.3018, 0.7319], ["O", 0.8338, 0.1814, 0.6288], ["O", 0.4025, 0.0073, 0.8776], ["Si", 0.3872, 0.3019, 0.8472], ["O", 0.8202, 0.8209, 0.7866], ["Si", 0.7961, 0.8793, 0.7568], ["O", 0.4372, 0.5642, 0.7248], ["O", 0.9115, 0.0401, 0.753], ["O", 0.1143, 0.1446, 0.921], ["Si", 0.7698, 0.1586, 0.8897], ["O", 0.2288, 0.8169, 0.7758], ["Si", 0.6814, 0.1828, 0.6417], ["O", 0.2071, 0.4196, 0.909], ["O", 0.8128, 0.2997, 0.9726], ["O", 0.0544, 0.5464, 0.9596], ["Si", 0.9645, 0.1607, 0.641], ["O", 0.5048, 0.6604, 0.668], ["O", 0.4707, 0.4185, 0.6846], ["O", 0.9062, 0.729, 0.8756], ["Mg", 0.337, 0.6103, 0.6961], ["O", 0.0477, 0.9258, 0.8206], ["O", 0.0464, 0.0509, 0.8684], ["Si", 0.8965, 0.3012, 0.7832], ["O", 0.4387, 0.2101, 0.91], ["O", 0.4229, 0.9786, 0.6934], ["O", 0.3609, 0.7539, 0.724], ["O", 0.4454, 0.2924, 0.7842], ["O", 0.885, 0.6236, 0.746], ["O", 0.1014, 0.2183, 0.7209], ["O", 0.4, 0.1483, 0.9645], ["Si", 0.5293, 0.4538, 0.7944], ["Si", 0.3297, 0.2124, 0.7603], ["O", 0.5049, 0.9317, 0.9611], ["Si", 0.2341, 0.4204, 0.8746], ["O", 0.7857, 0.7836, 0.7302], ["O", 0.3505, 0.8958, 0.8263], ["O", 0.8933, 0.2432, 0.9107], ["O", 0.5504, 0.0466, 0.629], ["Mg", 0.4463, 0.6821, 0.7565], ["Si", 0.5769, 0.8338, 0.8894], ["O", 0.2308, 0.7183, 0.677], ["O", 0.0812, 0.3208, 0.8611], ["O", 0.1288, 0.2877, 0.628], ["Si", 0.0617, 0.7677, 0.8886], ["Si", 0.8445, 0.5526, 0.7772], ["O", 0.496, 0.2534, 0.8559], ["O", 0.9606, 0.026, 0.6284], ["O", 0.7003, 0.326, 0.6295], ["Si", 0.3449, 0.8653, 0.8599], ["O", 0.6229, 0.9187, 0.684], ["Si", 0.1942, 0.9031, 0.753], ["O", 0.207, 0.8314, 0.6296], ["Si", 0.0873, 0.0724, 0.8355], ["Si", 0.7902, 0.7498, 0.8941], ["O", 0.6438, 0.5079, 0.7257], ["Si", 0.6351, 0.0262, 0.7605], ["Si", 0.4819, 0.4514, 0.7183], ["O", 0.868, 0.4228, 0.7738], ["O", 0.2755, 0.7638, 0.9292], ["Si", 0.813, 0.693, 0.6593], ["O", 0.2151, 0.2243, 0.6731], ["O", 0.8263, 0.6386, 0.9633], ["O", 0.46, 0.8165, 0.8661], ["O", 0.1785, 0.7657, 0.8679], ["O", 0.4947, 0.981, 0.7778], ["O", 0.4847, 0.5614, 0.7832], ["O", 0.669, 0.7648, 0.877], ["Si", 0.0531, 0.1892, 0.7528], ["O", 0.9661, 0.1863, 0.674], ["O", 0.8857, 0.8984, 0.9106], ["Si", 0.7955, 0.6453, 0.7218], ["O", 0.3267, 0.341, 0.8742], ["O", 0.8132, 0.1589, 0.8566], ["O", 0.6905, 0.5027, 0.7892], ["O", 0.6472, 0.8806, 0.7589], ["O", 0.1799, 0.8467, 0.721], ["O", 0.9065, 0.7232, 0.6319], ["Si", 0.0458, 0.0096, 0.9011], ["Si", 0.4492, 0.2685, 0.941], ["O", 0.1099, 0.3138, 0.9596], ["O", 0.1311, 0.9255, 0.9016], ["O", 0.6784, 0.174, 0.6758], ["O", 0.3096, 0.553, 0.8552], ["O", 0.1249, 0.8139, 0.9639], ["O", 0.1809, 0.1941, 0.7703], ["O", 0.3481, 0.3369, 0.9435], ["O", 0.9434, 0.3327, 0.8156], ["O", 0.8528, 0.6512, 0.6898], ["O", 0.3601, 0.6527, 0.9652], ["O", 0.7807, 0.815, 0.6693], ["O", 0.5066, 0.7629, 0.9192], ["Mg", 0.4096, 0.5995, 0.8208], ["O", 0.0498, 0.551, 0.6327], ["Si", 0.5026, 0.1706, 0.8835], ["Si", 0.6416, 0.8212, 0.6616], ["Si", 0.2631, 0.2684, 0.6415], ["O", 0.2525, 0.1789, 0.8307], ["O", 0.9905, 0.129, 0.8218], ["O", 0.0222, 0.6597, 0.9148], ["Si", 0.9696, 0.83, 0.7938], ["Si", 0.1194, 0.2785, 0.6899], ["O", 0.6622, 0.2191, 0.8895], ["Si", 0.679, 0.5643, 0.9471], ["O", 0.0532, 0.8955, 0.7644], ["O", 0.0216, 0.3076, 0.7644], ["O", 0.2967, 0.1613, 0.6267]]}, "structure_after_r2scan": {"lattice_angstrom": [[9.567, 5.524, 0.0], [-9.567, 5.524, 0.0], [0.0, 0.0, 47.419]], "sites_fractional": [["Ga", 0.0047, 0.5093, 0.5949], ["Ga", 0.169, 0.835, 0.5929], ["Ga", 0.9956, 0.0008, 0.5914], ["Ga", 0.1599, 0.3317, 0.5886], ["Ga", 0.3315, 0.6703, 0.5917], ["Ga", 0.329, 0.1626, 0.5898], ["Ga", 0.4948, 0.4963, 0.5897], ["Ga", 0.6621, 0.8356, 0.592], ["Ga", 0.5003, 0.0016, 0.5919], ["Ga", 0.6713, 0.3361, 0.5921], ["Ga", 0.8413, 0.6731, 0.595], ["Ga", 0.8277, 0.1665, 0.5875], ["N", 0.1657, 0.6682, 0.5771], ["N", 0.3344, 0.0006, 0.5779], ["N", 0.1625, 0.1665, 0.5766], ["N", 0.3306, 0.4996, 0.5784], ["N", 0.4974, 0.8344, 0.5776], ["N", 0.5009, 0.3334, 0.5791], ["N", 0.6664, 0.666, 0.5807], ["N", 0.8281, 0.9989, 0.5769], ["N", 0.6648, 0.1694, 0.5763], ["N", 0.8363, 0.5058, 0.5798], ["N", 0.0026, 0.8384, 0.5789], ["N", 0.9965, 0.3379, 0.5784], ["Ga", 0.1661, 0.6668, 0.5371], ["Ga", 0.3332, 0.9987, 0.5371], ["Ga", 0.1656, 0.1657, 0.5362], ["Ga", 0.333, 0.501, 0.5367], ["Ga", 0.4994, 0.8338, 0.5371], ["Ga", 0.5007, 0.333, 0.537], ["Ga", 0.6682, 0.6675, 0.5379], ["Ga", 0.8327, 0.9992, 0.5364], ["Ga", 0.6654, 0.1666, 0.5361], ["Ga", 0.8349, 0.5016, 0.5382], ["Ga", 0.001, 0.8339, 0.5377], ["Ga", 0.9995, 0.3355, 0.5368], ["N", 0.0, 0.5, 0.5234], ["N", 0.1667, 0.8333, 0.5234], ["N", 0.0, 0.0, 0.5234], ["N", 0.1667, 0.3333, 0.5234], ["N", 0.3333, 0.6667, 0.5234], ["N", 0.3333, 0.1667, 0.5234], ["N", 0.5, 0.5, 0.5234], ["N", 0.6667, 0.8333, 0.5234], ["N", 0.5, 0.0, 0.5234], ["N", 0.6667, 0.3333, 0.5234], ["N", 0.8333, 0.6667, 0.5234], ["N", 0.8333, 0.1667, 0.5234], ["Ga", 0.0, 0.5, 0.4822], ["Ga", 0.1667, 0.8333, 0.4822], ["Ga", 0.0, 0.0, 0.4822], ["Ga", 0.1667, 0.3333, 0.4822], ["Ga", 0.3333, 0.6667, 0.4822], ["Ga", 0.3333, 0.1667, 0.4822], ["Ga", 0.5, 0.5, 0.4822], ["Ga", 0.6667, 0.8333, 0.4822], ["Ga", 0.5, 0.0, 0.4822], ["Ga", 0.6667, 0.3333, 0.4822], ["Ga", 0.8333, 0.6667, 0.4822], ["Ga", 0.8333, 0.1667, 0.4822], ["N", 0.1667, 0.6667, 0.4687], ["N", 0.3333, 1.0, 0.4687], ["N", 0.1667, 0.1667, 0.4687], ["N", 0.3333, 0.5, 0.4687], ["N", 0.5, 0.8333, 0.4687], ["N", 0.5, 0.3333, 0.4687], ["N", 0.6667, 0.6667, 0.4687], ["N", 0.8333, 1.0, 0.4687], ["N", 0.6667, 0.1667, 0.4687], ["N", 0.8333, 0.5, 0.4687], ["N", 0.0, 0.8333, 0.4687], ["N", 1.0, 0.3333, 0.4687], ["Ga", 0.1667, 0.6667, 0.4274], ["Ga", 0.3333, 1.0, 0.4274], ["Ga", 0.1667, 0.1667, 0.4274], ["Ga", 0.3333, 0.5, 0.4274], ["Ga", 0.5, 0.8333, 0.4274], ["Ga", 0.5, 0.3333, 0.4274], ["Ga", 0.6667, 0.6667, 0.4274], ["Ga", 0.8333, 1.0, 0.4274], ["Ga", 0.6667, 0.1667, 0.4274], ["Ga", 0.8333, 0.5, 0.4274], ["Ga", 0.0, 0.8333, 0.4274], ["Ga", 1.0, 0.3333, 0.4274], ["N", 0.0, 0.5, 0.4139], ["N", 0.1667, 0.8333, 0.4139], ["N", 0.0, 0.0, 0.4139], ["N", 0.1667, 0.3333, 0.4139], ["N", 0.3333, 0.6667, 0.4139], ["N", 0.3333, 0.1667, 0.4139], ["N", 0.5, 0.5, 0.4139], ["N", 0.6667, 0.8333, 0.4139], ["N", 0.5, 0.0, 0.4139], ["N", 0.6667, 0.3333, 0.4139], ["N", 0.8333, 0.6667, 0.4139], ["N", 0.8333, 0.1667, 0.4139], ["Ga", 0.0, 0.5, 0.3726], ["Ga", 0.1667, 0.8333, 0.3726], ["Ga", 0.0, 0.0, 0.3726], ["Ga", 0.1667, 0.3333, 0.3726], ["Ga", 0.3333, 0.6667, 0.3726], ["Ga", 0.3333, 0.1667, 0.3726], ["Ga", 0.5, 0.5, 0.3726], ["Ga", 0.6667, 0.8333, 0.3726], ["Ga", 0.5, 0.0, 0.3726], ["Ga", 0.6667, 0.3333, 0.3726], ["Ga", 0.8333, 0.6667, 0.3726], ["Ga", 0.8333, 0.1667, 0.3726], ["N", 0.1667, 0.6667, 0.3591], ["N", 0.3333, 1.0, 0.3591], ["N", 0.1667, 0.1667, 0.3591], ["N", 0.3333, 0.5, 0.3591], ["N", 0.5, 0.8333, 0.3591], ["N", 0.5, 0.3333, 0.3591], ["N", 0.6667, 0.6667, 0.3591], ["N", 0.8333, 1.0, 0.3591], ["N", 0.6667, 0.1667, 0.3591], ["N", 0.8333, 0.5, 0.3591], ["N", 0.0, 0.8333, 0.3591], ["N", 1.0, 0.3333, 0.3591], ["H", 0.3333, 1.0, 0.3376], ["H", 0.1667, 0.1667, 0.3376], ["H", 0.3333, 0.5, 0.3376], ["H", 0.5, 0.8333, 0.3376], ["H", 0.6667, 0.6667, 0.3376], ["H", 0.6667, 0.1667, 0.3376], ["H", 0.8333, 0.5, 0.3376], ["H", 0.0, 0.8333, 0.3376], ["H", 1.0, 0.3333, 0.3376], ["Ga", 0.0013, 0.5007, 0.9981], ["Ga", 0.1648, 0.83, 0.0007], ["Ga", 0.0021, 0.0006, 0.0052], ["Ga", 0.1656, 0.3332, 0.9979], ["Ga", 0.332, 0.6597, 0.0024], ["Ga", 0.3475, 0.1649, 0.9998], ["Ga", 0.506, 0.5072, 0.999], ["Ga", 0.6632, 0.8294, 0.0051], ["Ga", 0.4937, 0.9869, 0.997], ["Ga", 0.6816, 0.3289, 0.996], ["Ga", 0.8346, 0.6646, 0.001], ["Ga", 0.8283, 0.1825, 0.9997], ["N", 0.1669, 0.6648, 0.0144], ["N", 0.3327, 0.9929, 0.0136], ["N", 0.1736, 0.1671, 0.0111], ["N", 0.3333, 0.4909, 0.0136], ["N", 0.4991, 0.8281, 0.0154], ["N", 0.512, 0.3398, 0.0116], ["N", 0.6727, 0.6707, 0.0157], ["N", 0.8336, 0.0065, 0.0101], ["N", 0.6518, 0.1534, 0.0139], ["N", 0.8366, 0.4988, 0.0134], ["N", 0.9983, 0.8338, 0.0145], ["N", 0.0049, 0.3354, 0.0138], ["Ga", 0.1659, 0.6658, 0.0547], ["Ga", 0.3341, 0.9986, 0.0543], ["Ga", 0.1703, 0.1696, 0.0543], ["Ga", 0.3335, 0.4983, 0.0544], ["Ga", 0.4986, 0.8337, 0.0556], ["Ga", 0.5037, 0.3354, 0.0532], ["Ga", 0.6671, 0.6657, 0.0559], ["Ga", 0.8327, 0.0021, 0.0551], ["Ga", 0.6629, 0.165, 0.0543], ["Ga", 0.8334, 0.4983, 0.0542], ["Ga", 0.9998, 0.8316, 0.0555], ["Ga", 0.0016, 0.3352, 0.0544], ["N", 0.0, 0.5, 0.0683], ["N", 0.1667, 0.8333, 0.0683], ["N", 0.0, 0.0, 0.0683], ["N", 0.1667, 0.3333, 0.0683], ["N", 0.3333, 0.6667, 0.0683], ["N", 0.3333, 0.1667, 0.0683], ["N", 0.5, 0.5, 0.0683], ["N", 0.6667, 0.8333, 0.0683], ["N", 0.5, 0.0, 0.0683], ["N", 0.6667, 0.3333, 0.0683], ["N", 0.8333, 0.6667, 0.0683], ["N", 0.8333, 0.1667, 0.0683], ["Ga", 0.0, 0.5, 0.1095], ["Ga", 0.1667, 0.8333, 0.1095], ["Ga", 0.0, 0.0, 0.1095], ["Ga", 0.1667, 0.3333, 0.1095], ["Ga", 0.3333, 0.6667, 0.1095], ["Ga", 0.3333, 0.1667, 0.1095], ["Ga", 0.5, 0.5, 0.1095], ["Ga", 0.6667, 0.8333, 0.1095], ["Ga", 0.5, 0.0, 0.1095], ["Ga", 0.6667, 0.3333, 0.1095], ["Ga", 0.8333, 0.6667, 0.1095], ["Ga", 0.8333, 0.1667, 0.1095], ["N", 0.1667, 0.6667, 0.123], ["N", 0.3333, 1.0, 0.123], ["N", 0.1667, 0.1667, 0.123], ["N", 0.3333, 0.5, 0.123], ["N", 0.5, 0.8333, 0.123], ["N", 0.5, 0.3333, 0.123], ["N", 0.6667, 0.6667, 0.123], ["N", 0.8333, 1.0, 0.123], ["N", 0.6667, 0.1667, 0.123], ["N", 0.8333, 0.5, 0.123], ["N", 0.0, 0.8333, 0.123], ["N", 1.0, 0.3333, 0.123], ["Ga", 0.1667, 0.6667, 0.1643], ["Ga", 0.3333, 1.0, 0.1643], ["Ga", 0.1667, 0.1667, 0.1643], ["Ga", 0.3333, 0.5, 0.1643], ["Ga", 0.5, 0.8333, 0.1643], ["Ga", 0.5, 0.3333, 0.1643], ["Ga", 0.6667, 0.6667, 0.1643], ["Ga", 0.8333, 1.0, 0.1643], ["Ga", 0.6667, 0.1667, 0.1643], ["Ga", 0.8333, 0.5, 0.1643], ["Ga", 0.0, 0.8333, 0.1643], ["Ga", 1.0, 0.3333, 0.1643], ["N", 0.0, 0.5, 0.1778], ["N", 0.1667, 0.8333, 0.1778], ["N", 0.0, 0.0, 0.1778], ["N", 0.1667, 0.3333, 0.1778], ["N", 0.3333, 0.6667, 0.1778], ["N", 0.3333, 0.1667, 0.1778], ["N", 0.5, 0.5, 0.1778], ["N", 0.6667, 0.8333, 0.1778], ["N", 0.5, 0.0, 0.1778], ["N", 0.6667, 0.3333, 0.1778], ["N", 0.8333, 0.6667, 0.1778], ["N", 0.8333, 0.1667, 0.1778], ["Ga", 0.0, 0.5, 0.2191], ["Ga", 0.1667, 0.8333, 0.2191], ["Ga", 0.0, 0.0, 0.2191], ["Ga", 0.1667, 0.3333, 0.2191], ["Ga", 0.3333, 0.6667, 0.2191], ["Ga", 0.3333, 0.1667, 0.2191], ["Ga", 0.5, 0.5, 0.2191], ["Ga", 0.6667, 0.8333, 0.2191], ["Ga", 0.5, 0.0, 0.2191], ["Ga", 0.6667, 0.3333, 0.2191], ["Ga", 0.8333, 0.6667, 0.2191], ["Ga", 0.8333, 0.1667, 0.2191], ["N", 0.1667, 0.6667, 0.2326], ["N", 0.3333, 1.0, 0.2326], ["N", 0.1667, 0.1667, 0.2326], ["N", 0.3333, 0.5, 0.2326], ["N", 0.5, 0.8333, 0.2326], ["N", 0.5, 0.3333, 0.2326], ["N", 0.6667, 0.6667, 0.2326], ["N", 0.8333, 1.0, 0.2326], ["N", 0.6667, 0.1667, 0.2326], ["N", 0.8333, 0.5, 0.2326], ["N", 0.0, 0.8333, 0.2326], ["N", 1.0, 0.3333, 0.2326], ["H", 0.3333, 1.0, 0.2541], ["H", 0.1667, 0.1667, 0.2541], ["H", 0.3333, 0.5, 0.2541], ["H", 0.5, 0.8333, 0.2541], ["H", 0.6667, 0.6667, 0.2541], ["H", 0.6667, 0.1667, 0.2541], ["H", 0.8333, 0.5, 0.2541], ["H", 0.0, 0.8333, 0.2541], ["H", 1.0, 0.3333, 0.2541], ["O", 0.7517, 0.137, 0.7781], ["Si", 0.5813, 0.0269, 0.6957], ["Si", 0.1909, 0.683, 0.6424], ["O", 0.3186, 0.6651, 0.6297], ["Si", 0.291, 0.8155, 0.7043], ["Si", 0.1177, 0.6959, 0.9427], ["O", 0.3889, 0.4191, 0.634], ["O", 0.6296, 0.0635, 0.7283], ["O", 0.3799, 0.7036, 0.7935], ["Mg", 0.9555, 0.3569, 0.9421], ["Si", 0.9535, 0.2262, 0.8408], ["O", 0.3119, 0.0479, 0.7539], ["O", 0.7025, 0.6175, 0.9148], ["O", 0.6374, 0.8436, 0.6292], ["O", 0.4678, 0.429, 0.8263], ["O", 0.9419, 0.6637, 0.7989], ["O", 0.1754, 0.4285, 0.6839], ["O", 0.6525, 0.5587, 0.6454], ["O", 0.5638, 0.5878, 0.9641], ["Si", 0.4127, 0.7767, 0.9442], ["Si", 0.1988, 0.303, 0.9321], ["O", 0.6701, 0.987, 0.9004], ["Si", 0.3591, 0.8361, 0.7946], ["Si", 0.5023, 0.5103, 0.6587], ["O", 0.6142, 0.3929, 0.949], ["O", 0.3759, 0.2817, 0.7305], ["O", 0.8279, 0.173, 0.6292], ["O", 0.3982, 0.006, 0.8765], ["Si", 0.3835, 0.2905, 0.8465], ["O", 0.8145, 0.8098, 0.7865], ["Si", 0.7917, 0.8685, 0.7567], ["O", 0.418, 0.5413, 0.7245], ["O", 0.9088, 0.0286, 0.7527], ["O", 0.1151, 0.1419, 0.9214], ["Si", 0.7683, 0.1477, 0.891], ["O", 0.2221, 0.8002, 0.7761], ["Si", 0.676, 0.1756, 0.6421], ["O", 0.2113, 0.4163, 0.9087], ["O", 0.8123, 0.2972, 0.9722], ["O", 0.052, 0.5452, 0.9597], ["Si", 0.9575, 0.1503, 0.6413], ["O", 0.4972, 0.6497, 0.6685], ["O", 0.4683, 0.4075, 0.6843], ["O", 0.9043, 0.7293, 0.8758], ["Mg", 0.3261, 0.5968, 0.6959], ["O", 0.0389, 0.9135, 0.821], ["O", 0.0478, 0.0475, 0.8686], ["Si", 0.888, 0.2867, 0.7846], ["O", 0.4462, 0.2091, 0.9101], ["O", 0.4149, 0.9679, 0.6934], ["O", 0.3571, 0.7433, 0.7237], ["O", 0.4432, 0.28, 0.7828], ["O", 0.8764, 0.6086, 0.7458], ["O", 0.0945, 0.2213, 0.7218], ["O", 0.4082, 0.1489, 0.9648], ["Si", 0.5262, 0.4405, 0.7933], ["Si", 0.3254, 0.1965, 0.7595], ["O", 0.5012, 0.925, 0.9612], ["Si", 0.2347, 0.416, 0.8741], ["O", 0.7793, 0.771, 0.7302], ["O", 0.3462, 0.8815, 0.8263], ["O", 0.8923, 0.2361, 0.9117], ["O", 0.5454, 0.0402, 0.6289], ["Mg", 0.4421, 0.6689, 0.7557], ["Si", 0.5722, 0.8286, 0.8906], ["O", 0.224, 0.7078, 0.6771], ["O", 0.0793, 0.3248, 0.8611], ["O", 0.1211, 0.2768, 0.6285], ["Si", 0.0585, 0.7647, 0.8888], ["Si", 0.841, 0.5398, 0.7772], ["O", 0.5002, 0.2539, 0.8559], ["O", 0.9543, 0.0162, 0.6285], ["O", 0.6967, 0.3194, 0.6298], ["Si", 0.3412, 0.8602, 0.8601], ["O", 0.6165, 0.9101, 0.6838], ["Si", 0.1883, 0.8876, 0.7535], ["O", 0.1996, 0.8238, 0.63], ["Si", 0.0862, 0.0626, 0.8355], ["Si", 0.7892, 0.7507, 0.8943], ["O", 0.6321, 0.496, 0.7269], ["Si", 0.6281, 0.0131, 0.7604], ["Si", 0.4711, 0.4347, 0.7181], ["O", 0.8675, 0.4119, 0.774], ["O", 0.2727, 0.7596, 0.9289], ["Si", 0.8037, 0.6815, 0.6593], ["O", 0.2068, 0.213, 0.6739], ["O", 0.8254, 0.6438, 0.9632], ["O", 0.4557, 0.8134, 0.8678], ["O", 0.1749, 0.7619, 0.8682], ["O", 0.4886, 0.9658, 0.7781], ["O", 0.4851, 0.5501, 0.7818], ["O", 0.6689, 0.7669, 0.8773], ["Si", 0.0489, 0.179, 0.7536], ["O", 0.9575, 0.1723, 0.6744], ["O", 0.8856, 0.8981, 0.9113], ["Si", 0.7851, 0.6303, 0.7221], ["O", 0.3185, 0.3277, 0.8732], ["O", 0.8154, 0.1352, 0.859], ["O", 0.6878, 0.4881, 0.7899], ["O", 0.6427, 0.8694, 0.7585], ["O", 0.1722, 0.8311, 0.7214], ["O", 0.8995, 0.7136, 0.6321], ["Si", 0.0461, 0.0072, 0.9014], ["Si", 0.4535, 0.2671, 0.941], ["O", 0.1135, 0.3144, 0.9595], ["O", 0.1293, 0.9213, 0.9025], ["O", 0.6706, 0.165, 0.676], ["O", 0.3173, 0.5497, 0.8553], ["O", 0.1247, 0.8134, 0.9637], ["O", 0.1777, 0.1797, 0.7698], ["O", 0.3493, 0.3317, 0.9437], ["O", 0.9208, 0.313, 0.8177], ["O", 0.8377, 0.6339, 0.6896], ["O", 0.3528, 0.647, 0.9656], ["O", 0.7723, 0.8038, 0.6695], ["O", 0.5007, 0.7508, 0.9199], ["Mg", 0.4072, 0.5848, 0.8196], ["O", 0.0457, 0.5435, 0.6325], ["Si", 0.5053, 0.1675, 0.883], ["Si", 0.6335, 0.8104, 0.6617], ["Si", 0.2555, 0.258, 0.6423], ["O", 0.2528, 0.1614, 0.8305], ["O", 0.9966, 0.1282, 0.8222], ["O", 0.0184, 0.6562, 0.9149], ["Si", 0.9632, 0.8178, 0.794], ["Si", 0.1107, 0.2694, 0.6899], ["O", 0.6644, 0.2122, 0.8883], ["Si", 0.6779, 0.5659, 0.9471], ["O", 0.0486, 0.8828, 0.7648], ["O", 0.0187, 0.2929, 0.768], ["O", 0.2904, 0.1525, 0.6272]]}, "definitions": "The barrier for holes is the channel's valence edge less the insulator's, and that for electrons is the insulator's conduction edge less the channel's. By our own rule, the glass's valence edge passes over one filled level for every 20 anions, which in oxides usually puts it 0.2 to 0.7 eV under the highest, and with nitrogen can put it further. Its conduction edge passes over up to as many empty levels that are spread over fewer than ten atoms.", "run_times": ["r²SCAN and HSE06 on the channel's crystal (4 atoms): 11 s on 16 vCPUs (Intel Xeon).", "melt, quench and vibrations of the glass with PET-MAD, 6 runs (116 atoms): 1,085 to 1,237 s each on 4 vCPUs (Intel Xeon).", "r²SCAN relaxation of the glass in the DFT code, 6 runs (116 atoms): 180 to 485 s each on 16 vCPUs (AMD EPYC, Intel Xeon).", "levels of the glass in the DFT code, once with HSE06 and twice with dielectric-dependent PBE0, 6 runs (116 atoms): 208 to 313 s each on 16 vCPUs (AMD EPYC).", "melt and quench of the insulator on the channel with PET-MAD, 10 runs (299 atoms): 1,183 to 1,968 s each on 16 vCPUs (AMD EPYC).", "r²SCAN relaxation of the stack in the DFT code, 10 runs (389 atoms): 320 to 684 s each on 16 vCPUs (AMD EPYC)."]}